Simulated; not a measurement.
{"molecule": "Ru(CO)(CNMe)", "what": "The cross section and rate for the ionisation of carbonyl(methyl isocyanide)ruthenium by electrons, with its polarisability, in the gas", "formula": "C3H3NORu", "ligands": {"CO": "carbonyl", "CNMe": "methyl isocyanide"}, "about": "Each species is calculated as one molecule in vacuum, in its lowest form found. Molecules are chosen to fill series, and some have never been made.", "series": ["The ions of M(CO)(CNMe), in the gas", "The ions of Ru(CO)L (L neutral), in the gas", "The ions of Ru(CO)ₙ(CNMe), in the gas"], "method": {"structure": "The lowest form found of the neutral, a singlet, from starts that the learned potential OrbMol-v2 proposed. It was relaxed in ωB97X-D3(BJ), in PySCF.", "cross_section": "The binary-encounter-Bethe (BEB) model of Kim and Rudd (Phys. Rev. A 50, 3954), a formula with no fitted constant, on the binding and kinetic energies of Hartree–Fock orbitals from PySCF 2.15.1. Those are in def2-TZVP. The level with the largest share (98%) of the orbital that ωB97X-D3(BJ)'s ion lacks is moved to ωB97M-V's vertical ionisation energy, as is any that lies above that, and the others keep Hartree–Fock's energies, which are often too deep. The rates depend strongly on those levels, so they're rougher than the peak. It's the total over all the ions that a collision gives, but leaves out excitation followed by autoionisation. Orbitals of like energies are listed together. Atoms beyond Ne have that basis uncontracted, and SBKJC core potentials, after Huo and Kim (Chem. Phys. Lett. 319, 576). Ionisation from those cores is left out.", "on_G₀W₀'s_levels": "The same sum, on ωB97X-D3(BJ)'s orbitals in that basis, with their binding energies from PySCF's G₀W₀ (density-fitted, by analytic continuation), and with no level moved. Each estimates a band of the photoelectron spectrum, without spin–orbit coupling, though beyond about 20 eV a real band often breaks up into satellites. Levels that DFT puts deeper than 40 eV only keep DFT's energies, and are marked so. A level's make-up is Löwdin's, in the free atoms' orbitals.", "dipole_and_polarisability": "ωB97M-V without its VV10 term, in PySCF, with all electrons in x2c-TZVPPall and diffuse functions. The polarisability is the electronic part alone, from the dipole in small static fields."}, "checks_against_measurements": ["On 1 measured peak cross section of a transition metal's compound, BEB on Hartree–Fock's levels is off by 0.30 Å² (2.0%), but that is too few to judge. BEB on G₀W₀'s levels is off by 9.7%.", "The rates, and the cross sections away from the peak, aren't checked.", "On 23 measured first photoelectron bands of transition metals' compounds (mostly closed shells), G₀W₀ is off by a mean of 0.25 eV (2.6%) and at most 0.7 eV, which passes the limit of 5% that was set beforehand. Their deeper levels aren't checked.", "On 16 measured polarisabilities (of hydrides, halides, three metallocenes and OsO4), ωB97M-V is off by a mean of 0.31 Å³ (3.6%), which passes the limit of 6% that was set beforehand, as do its trends. It had no case like this one, so this counts as unchecked."], "doubts": ["Some of these results are doubtful; see the notes after them."], "vertical_ionisation_energy_eV": {"ωB97M-V": 6.53, "PBE0-D3(BJ)": 6.64, "r²SCAN-D4": 6.74, "B2GP-PLYP-D3(BJ)": 7.0, "CCSD(T)": 6.85}, "Hartree–Fock_orbitals_[binding_eV,kinetic_eV,electrons]": [[7.5, 54.9, 2, "moved to the ionisation energy"], [8.5, 58.7, 2], [8.8, 60.3, 2], [9.6, 59.3, 2], [13.1, 39.7, 4], [15.6, 50.8, 2], [16.1, 52.2, 4], [16.4, 48.4, 2], [17.1, 29.7, 4], [19.7, 44.9, 2], [20.5, 67.0, 2], [27.2, 42.7, 2], [34.2, 56.8, 2], [39.2, 76.7, 2], [58.2, 59.1, 6], [85.4, 36.9, 2], [307.6, 436.1, 6], [423.8, 601.7, 2], [560.2, 794.4, 2]], "BEB_cross_section_Å²": {"8 eV": 0.364, "10 eV": 1.22, "12 eV": 2.32, "15 eV": 3.93, "20 eV": 6.87, "30 eV": 11.4, "50 eV": 15.1, "70 eV": 16.0, "100 eV": 15.8, "200 eV": 12.8, "500 eV": 7.72, "1000 eV": 4.72}, "its_peak": {"eV": 77, "Å²": 16.1}, "BEB_rate_coefficient_for_Maxwellian_electrons_m³_per_s": {"kT = 2 eV": {"value": 1.4e-15, "with_the_methods'_highest_and_lowest_ionisation_energies": [1.1e-15, 1.4e-15]}, "kT = 3 eV": {"value": 6.8e-15, "with_the_methods'_highest_and_lowest_ionisation_energies": [6e-15, 6.8e-15]}, "kT = 5 eV": {"value": 3.1e-14, "with_the_methods'_highest_and_lowest_ionisation_energies": [2.8e-14, 3.1e-14]}, "kT = 10 eV": {"value": 1.3e-13, "with_the_methods'_highest_and_lowest_ionisation_energies": [1.2e-13, 1.3e-13]}}, "on_G₀W₀'s_levels": {"G₀W₀_levels_[binding_eV,kinetic_eV,electrons,make-up]": [[6.4, 53.9, 2, "78% Ru 4d"], [7.5, 59.2, 2, "76% Ru 4d"], [7.8, 61.3, 2, "78% Ru 4d"], [8.6, 60.1, 2, "68% Ru 4d"], [12.2, 40.7, 4, "40% C 2p, 32% N 2p"], [14.0, 51.1, 2, "34% C 2p, 29% O 2p"], [14.3, 51.8, 2, "62% O 2p, 31% C 2p"], [14.4, 57.2, 2, "28% O 2p, 23% Ru 4d"], [14.7, 48.2, 2, "41% C 2p, 27% O 2p"], [15.8, 30.0, 4, "50% C 2p, 22% H 1s"], [17.6, 63.7, 2, "35% O 2p, 22% C 2s"], [17.9, 47.8, 2, "27% C 2p"], [24.1, 44.4, 2, "43% C 2s, 32% N 2p"], [29.0, 57.5, 2, "48% N 2s, 25% C 2s"], [33.0, 77.8, 2, "58% O 2s"], [50.7, 60.1, 2, "99% Ru 4p", "DFT's"], [52.0, 59.4, 4, "97% Ru 4p", "DFT's"], [75.0, 37.2, 2, "95% Ru 4s", "DFT's"], [281.3, 435.4, 6, "99% C 1s", "DFT's"], [392.5, 601.2, 2, "99% N 1s", "DFT's"], [523.6, 793.7, 2, "100% O 1s", "DFT's"]], "BEB_cross_section_Å²": {"8 eV": 0.524, "10 eV": 1.85, "12 eV": 3.11, "15 eV": 5.15, "20 eV": 8.87, "30 eV": 13.9, "50 eV": 17.8, "70 eV": 18.6, "100 eV": 18.2, "200 eV": 14.6, "500 eV": 8.7, "1000 eV": 5.3}, "its_peak": {"eV": 73, "Å²": 18.6}, "BEB_rate_coefficient_for_Maxwellian_electrons_m³_per_s": {"kT = 2 eV": 2e-15, "kT = 3 eV": 9.3e-15, "kT = 5 eV": 4e-14, "kT = 10 eV": 1.6e-13}, "agreement": "Its first level, at 6.40 eV, is 2% below ωB97M-V's vertical ionisation energy without its spin–orbit shift. Its peak is 16% above that on Hartree–Fock's levels, and its rate at kT = 3 eV is 36% above theirs."}, "in_ωB97M-V": {"dipole_moment_D": 3.66, "mean_polarisability_Å³": 14.6}, "atoms_in_ωB97X-D3(BJ)_Å": "Ru 0.000 0.000 0.000; C 0.155 1.389 1.103; O 0.287 2.287 1.818; C 1.811 0.035 -0.127; N 2.995 0.001 -0.170; C 4.193 0.500 -0.775; H 3.960 1.168 -1.608; H 4.794 -0.335 -1.137; H 4.774 1.044 -0.029", "notes_on_the_results": {"doubts": ["The methods disagree on the spin of Ru(CO)(CNMe): the triplet is lower in ωB97M-V, by up to 0.08 eV. The relaxed Ru(CO)(CNMe) is taken as the singlet in every method."]}, "run_times": ["ωB97X-D3(BJ) relaxations of a neutral species, with its vibrations, and its single points in four functionals and with spin–orbit coupling, and its ions at that structure, its Hartree–Fock orbitals and its dipole in small fields, in PySCF (9 atoms): 1,070 s on 8 vCPUs (AMD EPYC).", "ωB97X-D3(BJ) single points of a neutral and its cation, with the neutral's Hartree–Fock orbitals and G0W0 levels, in PySCF (9 atoms): 76 s on 4 vCPUs (Intel Xeon)."]}